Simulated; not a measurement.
{"material": "amorphous SiO₂/largely crystalline HfO₂ with an oxide layer of 50% Ca and 50% Sm", "family": "dipole layers between amorphous silica and largely crystalline hafnia", "design": {"dopant": "Sm", "codopant": "Ca", "share": 50}, "added_cations_1e14_per_cm2": {"Ca": 3.63, "Sm": 3.63}, "method": "Learned potentials made this structure. NEP89 quenched the two films, and PET-MAD relaxed them, and then, with every mass set to 25 u, melted the middle of the stack at 5000 K, held it at 3200 K for 4.5 ps, cooled it to 1400 K in 9 ps and then to 100 K, and relaxed it. r²SCAN in our DFT code at 500 eV (PAW, Γ point, dipole correction) then relaxed it for up to 12 steps, towards 0.12 eV/Å. Atoms tagged 0 stayed where the potentials put them, and those tagged 2 moved as one body. The undoped stacks' and crystalline oxides' values were calculated beforehand in our DFT code, with the same PAW files. A threshold shift is the vacuum step of a blank, which is the same stack with a layer of HfO₂, less this stack's. The learned potential is poor for open 4f shells, so it melted Y in place of Sm, and only the DFT relaxation tells the two apart. There Sm is trivalent, with its 4f electrons held in the core, so their levels are left out of the gap.", "check_against_measurements": "This method missed its check: for six elements, differences between mean shifts were 0.32 V off, where 0.25 was allowed and predicting no change gives 0.44. That supports a large change's direction, and not its size. The other quantities are unchecked. No measured shift was compared for Ca. No measured shift was compared for Sm.", "limits": "There is no silicon channel, gate metal or fixed charge, and the layer was put at the interface by hand. The potentials have no explicit long-range electrostatics. PET-MAD's energies favour large dipoles more than r²SCAN's do, so it probably exaggerates differences between layers. The slab's free faces can set its gap. The melt's height is fixed by an assumed volume for each oxide, which the added thickness mostly repeats.", "note": "This is one small glass. Its step scatters from glass to glass by 0.6 to 1.2 V, depending on the layer, so only the mean of many is a prediction. A state's shares are as our DFT code divides it among the atoms, and another division would give other shares.", "caution": "Some of these results are doubtful; see the notes after them.", "zero_of_the_shifts": "The blank only adds HfO₂ to HfO₂, which should shift nothing, yet its vacuum step lies 0.26 ± 0.05 V from that of the stack with no layer, for an unknown cause. So the zero of these shifts is unsure by about that much, and those from the blank were mostly more negative than the measured ones.", "threshold_shift_of_all_cells_V": {"mean": -0.645, "standard_error": 0.078, "cells": 128, "mean_from_the_stack_with_no_layer": -0.38}, "r2SCAN": {"vacuum_step_hafnia_less_silica_eV": -0.882, "slab_gap_eV": 4.083, "highest_filled_state_shares": {"O": 0.93, "Si": 0.0, "Hf": 0.02, "Sm": 0.01, "Ca": 0.05}, "lowest_empty_state_shares": {"O": 0.39, "Si": 0.0, "Hf": 0.61, "Sm": 0.0, "Ca": 0.0}, "threshold_shift_V": -0.5, "largest_force_left_eV_per_angstrom": 0.093, "dopants": {"Ca": {"effective_coordination_number": 4.41, "oxygen_bond_angstrom": 2.306, "share_of_its_oxygens_on_Si": 0.43, "share_of_its_oxygens_on_Hf": 0.43}, "Sm": {"effective_coordination_number": 5.68, "oxygen_bond_angstrom": 2.359, "share_of_its_oxygens_on_Si": 0.06, "share_of_its_oxygens_on_Hf": 0.83}}, "Si_O_Si_bridges": 46, "oxygens_on_one_Si": 4, "O_O_bonds": 0}, "structure_from_the_learned_potentials": {"cell_angstrom": [10.5, 10.5, 29.0], "elements": "O O O O O O O O Si O Si O O O Si O Si O O Si O Si O O Si Si Si O O O Si O O O Si O Si O O O Si O O O O O O O O Si Si Si Si O Si O O O O Si O O Si O Si O Si O O O Si Si Hf O O Hf Hf O O O O Hf O O O O O Hf O Hf O O O O Hf O O Hf O Hf O Hf O O O O O O Hf O O O O Hf Hf Hf O Hf O O Hf O O O Hf O Hf O O O Hf Hf O O Hf O Hf O O O Hf O Hf O Sm O O O Ca Ca Ca O Sm O Ca O O O Sm O O Sm", "tags": "001010101101101100101000000111100101010101101000101000101111001110101011212122221212212111121121211212122211222212112122112122122122112111121211111111111111111111", "positions_angstrom": [[5.346, 7.885, 5.535], [6.791, 5.822, 5.936], [8.073, 9.488, 9.743], [0.037, 2.566, 6.751], [6.323, 6.131, 12.114], [3.437, 4.273, 8.17], [8.895, 5.526, 12.134], [1.665, 0.792, 5.782], [3.741, 9.354, 12.481], [7.635, 1.47, 10.625], [1.586, 2.216, 6.545], [7.324, 4.917, 10.02], [1.52, 9.84, 9.89], [2.336, 8.826, 7.281], [8.249, 0.564, 9.418], [1.873, 3.318, 10.2], [7.77, 0.373, 6.383], [4.191, 5.452, 5.911], [7.203, 3.581, 12.278], [1.474, 7.513, 7.758], [5.607, 1.671, 12.227], [8.383, 5.905, 6.205], [7.542, 0.557, 7.979], [5.347, 9.317, 7.731], [9.937, 8.491, 5.995], [5.214, 8.133, 8.846], [2.143, 9.734, 5.92], [0.891, 6.124, 11.873], [5.111, 8.468, 12.515], [3.85, 8.471, 9.61], [0.348, 0.191, 10.568], [5.153, 6.782, 7.93], [8.458, 3.424, 8.07], [3.194, 2.384, 12.226], [2.932, 2.97, 8.985], [3.931, 0.015, 11.331], [5.375, 6.476, 6.333], [7.739, 8.383, 12.098], [8.534, 5.994, 7.83], [2.549, 8.422, 11.839], [9.028, 3.075, 6.572], [2.24, 1.494, 15.726], [9.912, 4.876, 9.802], [8.937, 9.77, 6.084], [9.478, 7.319, 10.353], [9.098, 7.178, 5.458], [3.725, 9.862, 5.479], [1.899, 6.135, 6.978], [9.867, 0.821, 9.432], [8.52, 4.809, 8.94], [6.261, 7.702, 11.721], [2.922, 4.879, 6.739], [5.168, 9.394, 6.102], [10.449, 7.977, 7.449], [8.804, 8.646, 10.869], [0.84, 8.941, 5.216], [6.199, 7.83, 10.098], [0.87, 1.315, 11.579], [9.933, 9.663, 11.51], [1.65, 2.753, 11.734], [6.382, 10.398, 5.67], [2.355, 1.893, 7.931], [2.373, 8.483, 10.218], [4.19, 2.233, 9.807], [7.223, 1.97, 12.143], [8.192, 1.866, 5.875], [4.278, 1.582, 11.294], [2.261, 3.598, 5.947], [1.644, 7.305, 9.358], [8.988, 4.465, 5.72], [10.087, 5.945, 11.038], [7.425, 5.027, 11.65], [3.914, 2.407, 23.359], [6.982, 7.662, 20.067], [2.625, 4.16, 23.729], [3.804, 7.46, 17.076], [1.248, 4.159, 22.259], [0.126, 9.41, 21.963], [7.906, 5.902, 21.769], [7.9, 9.404, 21.768], [6.441, 9.671, 18.049], [3.91, 9.407, 23.36], [1.208, 2.251, 18.22], [5.379, 5.908, 21.961], [5.065, 7.657, 23.78], [9.034, 0.806, 19.553], [2.652, 9.408, 21.777], [2.217, 9.907, 15.566], [1.571, 6.15, 17.85], [9.003, 4.684, 16.851], [6.696, 4.157, 20.15], [7.87, 7.656, 23.721], [6.561, 0.716, 20.169], [3.778, 7.76, 19.19], [1.248, 7.66, 22.261], [8.909, 3.801, 18.663], [2.62, 0.658, 23.731], [2.612, 9.404, 19.452], [1.378, 7.705, 20.071], [3.916, 5.907, 23.357], [9.602, 6.354, 19.168], [6.499, 4.159, 22.254], [3.955, 2.663, 18.223], [10.311, 7.66, 23.784], [5.066, 4.158, 23.782], [2.622, 7.66, 23.732], [9.053, 8.965, 18.249], [3.956, 5.466, 18.06], [9.159, 9.407, 23.352], [2.656, 5.911, 21.776], [0.128, 2.41, 21.963], [5.375, 9.41, 21.964], [3.843, 0.499, 19.638], [9.161, 2.408, 23.353], [5.07, 0.697, 17.951], [10.476, 0.669, 18.196], [5.062, 0.659, 23.784], [2.607, 2.204, 19.666], [7.869, 0.66, 23.717], [10.309, 0.658, 23.781], [0.051, 7.522, 17.938], [7.228, 5.75, 17.69], [7.872, 4.161, 23.73], [5.439, 7.319, 16.155], [6.492, 0.659, 22.252], [7.903, 2.416, 21.769], [7.697, 9.58, 19.62], [0.131, 5.91, 21.968], [10.313, 4.157, 23.783], [1.329, 0.55, 20.113], [1.246, 0.659, 22.259], [9.16, 5.906, 23.355], [0.487, 10.117, 14.739], [9.448, 6.759, 16.408], [6.495, 7.659, 22.251], [5.315, 1.164, 16.014], [2.63, 6.038, 19.577], [3.652, 9.635, 17.378], [1.963, 4.157, 20.053], [2.654, 2.405, 21.777], [7.786, 5.845, 19.611], [5.376, 2.41, 21.964], [7.747, 2.439, 19.594], [6.649, 2.151, 17.956], [5.559, 4.142, 17.115], [1.139, 9.465, 17.876], [9.503, 1.336, 16.643], [7.632, 3.72, 15.861], [0.28, 1.993, 14.802], [0.767, 5.488, 13.944], [4.0, 2.07, 14.492], [0.98, 3.467, 12.981], [7.478, 1.342, 15.769], [7.728, 9.681, 15.371], [9.084, 9.696, 13.745], [8.032, 1.322, 13.372], [0.255, 4.175, 15.857], [3.955, 3.997, 15.647], [2.271, 3.841, 16.954], [2.375, 7.85, 15.75], [3.409, 10.022, 13.893], [7.37, 8.089, 16.675]]}, "structure_after_r2SCAN": {"cell_angstrom": [10.5, 10.5, 29.0], "elements": "O O O O O O O O Si O Si O O O Si O Si O O Si O Si O O Si Si Si O O O Si O O O Si O Si O O O Si O O O O O O O O Si Si Si Si O Si O O O O Si O O Si O Si O Si O O O Si Si Hf O O Hf Hf O O O O Hf O O O O O Hf O Hf O O O O Hf O O Hf O Hf O Hf O O O O O O Hf O O O O Hf Hf Hf O Hf O O Hf O O O Hf O Hf O O O Hf Hf O O Hf O Hf O O O Hf O Hf O Sm O O O Ca Ca Ca O Sm O Ca O O O Sm O O Sm", "tags": "001010101101101100101000000111100101010101101000101000101111001110101011212122221212212111121121211212122211222212112122112122122122112111121211111111111111111111", "positions_angstrom": [[5.346, 7.885, 5.535], [6.791, 5.822, 5.936], [8.095, 9.473, 9.705], [0.037, 2.566, 6.751], [6.243, 6.147, 12.092], [3.437, 4.273, 8.17], [8.801, 5.518, 12.1], [1.665, 0.792, 5.782], [3.688, 9.354, 12.456], [7.727, 1.53, 10.526], [1.586, 2.216, 6.545], [7.279, 4.958, 9.963], [1.531, 9.81, 9.902], [2.336, 8.826, 7.281], [8.305, 0.546, 9.378], [1.876, 3.346, 10.173], [7.77, 0.373, 6.383], [4.191, 5.452, 5.911], [7.06, 3.594, 12.174], [1.474, 7.513, 7.758], [5.665, 1.531, 12.065], [8.383, 5.905, 6.205], [7.542, 0.557, 7.979], [5.347, 9.317, 7.731], [9.937, 8.491, 5.995], [5.214, 8.133, 8.846], [2.143, 9.734, 5.92], [0.865, 6.06, 11.902], [5.09, 8.502, 12.528], [3.834, 8.437, 9.578], [0.353, 0.172, 10.551], [5.153, 6.782, 7.93], [8.458, 3.424, 8.07], [3.234, 2.346, 12.104], [2.932, 2.97, 8.985], [3.886, -0.037, 11.258], [5.375, 6.476, 6.333], [7.72, 8.356, 12.041], [8.534, 5.994, 7.83], [2.557, 8.344, 11.82], [9.028, 3.075, 6.572], [1.771, 1.468, 15.589], [9.887, 4.845, 9.828], [8.937, 9.77, 6.084], [9.508, 7.293, 10.365], [9.098, 7.178, 5.458], [3.725, 9.862, 5.479], [1.899, 6.135, 6.978], [9.921, 0.769, 9.356], [8.52, 4.809, 8.94], [6.22, 7.722, 11.71], [2.922, 4.879, 6.739], [5.168, 9.394, 6.102], [10.449, 7.977, 7.449], [8.816, 8.622, 10.835], [0.84, 8.941, 5.216], [6.191, 7.859, 10.092], [0.85, 1.337, 11.528], [9.909, 9.67, 11.482], [1.678, 2.743, 11.687], [6.382, 10.398, 5.67], [2.355, 1.893, 7.931], [2.371, 8.446, 10.209], [4.201, 2.198, 9.736], [7.228, 1.996, 12.012], [8.192, 1.866, 5.875], [4.302, 1.508, 11.204], [2.261, 3.598, 5.947], [1.632, 7.278, 9.35], [8.988, 4.465, 5.72], [10.052, 5.902, 11.086], [7.342, 5.049, 11.594], [3.358, 2.506, 23.071], [6.463, 7.785, 19.73], [2.069, 4.259, 23.441], [3.278, 7.465, 16.857], [0.692, 4.258, 21.971], [-0.43, 9.508, 21.675], [7.35, 6.001, 21.481], [7.345, 9.503, 21.48], [6.048, 9.891, 17.683], [3.355, 9.506, 23.072], [0.665, 2.261, 17.994], [4.823, 6.007, 21.674], [4.509, 7.756, 23.492], [8.517, 0.925, 19.294], [2.096, 9.506, 21.489], [1.874, 9.943, 15.374], [1.165, 6.378, 17.566], [8.509, 4.788, 16.524], [6.185, 4.263, 19.865], [7.314, 7.755, 23.433], [6.015, 0.832, 19.862], [3.309, 7.841, 19.028], [0.692, 7.759, 21.973], [8.44, 3.895, 18.345], [2.064, 0.756, 23.443], [2.141, 9.477, 19.196], [0.846, 7.809, 19.795], [3.36, 6.006, 23.069], [9.104, 6.46, 19.002], [5.944, 4.258, 21.966], [3.444, 2.752, 17.991], [9.755, 7.759, 23.496], [4.511, 4.257, 23.494], [2.066, 7.759, 23.445], [8.648, 9.15, 18.036], [3.461, 5.539, 17.929], [8.603, 9.506, 23.064], [2.1, 6.01, 21.488], [-0.427, 2.508, 21.675], [4.819, 9.508, 21.676], [3.327, 0.584, 19.369], [8.605, 2.507, 23.065], [4.589, 0.873, 17.735], [9.961, 0.651, 17.943], [4.506, 0.758, 23.496], [2.076, 2.258, 19.399], [7.313, 0.759, 23.429], [9.753, 0.757, 23.493], [-0.454, 7.629, 17.78], [6.769, 5.821, 17.425], [7.316, 4.26, 23.442], [4.91, 7.098, 15.98], [5.936, 0.758, 21.964], [7.347, 2.515, 21.481], [7.19, 9.725, 19.334], [-0.424, 6.009, 21.68], [9.758, 4.256, 23.495], [0.809, 0.585, 19.845], [0.69, 0.758, 21.971], [8.605, 6.005, 23.067], [0.171, 10.13, 14.532], [8.962, 6.887, 16.253], [5.939, 7.758, 21.963], [4.753, 1.416, 15.809], [2.152, 6.162, 19.375], [3.254, 9.624, 17.139], [1.449, 4.251, 19.682], [2.098, 2.504, 21.489], [7.268, 5.955, 19.34], [4.82, 2.508, 21.676], [7.269, 2.574, 19.302], [6.165, 2.292, 17.692], [5.042, 4.322, 16.78], [0.73, 9.508, 17.57], [9.051, 1.332, 16.37], [7.136, 3.84, 15.538], [-0.145, 2.059, 14.553], [1.381, 5.605, 13.964], [3.359, 2.286, 14.385], [1.125, 3.452, 12.987], [6.985, 1.39, 15.49], [7.167, 9.696, 14.977], [8.812, 9.681, 13.65], [8.085, 1.414, 13.238], [-0.234, 4.282, 15.625], [3.182, 4.332, 15.327], [1.633, 4.046, 16.911], [2.044, 7.824, 15.356], [3.224, 10.07, 13.801], [6.841, 8.122, 16.387]]}, "notes_on_the_results": {"known_limit": "Where our DFT code holds a lanthanide's 4f shell in the core, it uses pslibrary's PAW files with an added f projector. That projector was set by agreement with VASP, so a repeat in VASP isn't wholly independent. "}, "run_times": ["melt and quench of 2 cells with the learned potential PET-MAD, 64 runs (162 atoms): 2,143 to 5,808 s each on 4 vCPUs (AMD EPYC, Intel Xeon).", "r²SCAN relaxation in our DFT code, 128 runs (162 atoms): 126 to 911 s each on 16 vCPUs (AMD EPYC, Intel Xeon).", "HSE06 single point in our DFT code, 4 runs (162 atoms): 661 to 1,191 s each on 16 vCPUs (AMD EPYC, Intel Xeon)."]}